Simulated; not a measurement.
{"formula": "Hf4AuInN2", "space_group": "P-6m2", "property": "orbital make-up of the electronic states", "method": {"name": "r²SCAN, with Löwdin's projections of the states", "program": "our DFT code", "known_error": "In our tests on 61 crystals, our DFT code and VASP agreed within 0.05 eV on a centre and 1 point on a share nine times in ten, but another choice of orbitals often changes a share by 10 to 60% of itself, and typically moves a centre by 0.1 eV, or by 0.3 for an early metal's d and 0.7 for a metal's p."}, "notes": ["Our DFT code projects the states on free atoms' orbitals, made orthogonal by Löwdin's method, and our own script averages over energy, so counts and shares are approximate.", "A shell's centre is the mean energy of the middle 80% of its filled states, over all its element's atoms, and its marks are the means around their 10% and 90% points. Its count includes its share of the bonds, so a formally empty shell has one too.", "What a shell has below the lowest energy that is counted, as in the 2s bands of N, O and F, is left out, so its count can be short.", "Energies are from the Fermi level, and states are counted down to −12 eV, or −17 for In 5s. A shell may have gaps between its marks, so its centre is a mean and needn't be a level. Weight in a distant band can pull a mark far out, and the centre too.", "Densities of states are of both spins, and are converged to about 5%, except beside narrow peaks and in dips. Those at the Fermi level are averaged over about 0.1 eV, so beside a steep edge they take in its tail.", "The rest of the states lies in shells that aren't named, such as most elements' outer s, or in no orbital, as between the atoms. Most metals' empty p shells aren't projected on, so their neighbours' counts and shares take in part of that weight.", "These states are calculated without spin–orbit coupling, which would split Au 5d, Hf 5d and In 5p."], "values": {"filled_shells": {"Hf 5d": {"electrons_per_atom": 2.8, "centre_eV": -3.02, "lower_mark_eV": -6.6, "upper_mark_eV": -0.4}, "Au 5d": {"electrons_per_atom": 9.5, "centre_eV": -4.87, "lower_mark_eV": -5.8, "upper_mark_eV": -3.4}, "In 5s": {"electrons_per_atom": 1.1, "centre_eV": -5.86, "lower_mark_eV": -8.7, "upper_mark_eV": -2.6}, "In 5p": {"electrons_per_atom": 2.2, "centre_eV": -3.02, "lower_mark_eV": -7.1, "upper_mark_eV": -1.1}, "N 2p": {"electrons_per_atom": 4.0, "centre_eV": -5.77, "lower_mark_eV": -7.1, "upper_mark_eV": -4.3}}, "states_at_the_fermi_level_per_eV_per_atom": 0.31, "mean_states_per_eV_per_atom_in_ranges_from_the_fermi_level": {"−1.5 to 0 eV": 0.44, "−0.3 to 0 eV": 0.35, "0 to 0.3 eV": 0.31, "0 to 1.5 eV": 0.36}, "shares_at_the_fermi_level_percent": {"Hf 5d": 74, "In 5p": 5, "N 2p": 5, "Au 5d": 4, "In 5s": 1, "the rest": 11}, "states_at_the_fermi_level_per_eV_per_atom_of_its_element": {"Hf 5d": 0.45, "Au 5d": 0.1, "In 5s": 0.015, "In 5p": 0.13, "N 2p": 0.059}}, "structure": {"cell": {"a": 3.254, "c": 14.225}, "sites": [["Hf", "2g", 0, 0, 0.3291], ["Hf", "2h", "1/3", "2/3", 0.1555], ["Au", "1a", 0, 0, 0], ["In", "1d", "1/3", "2/3", 0.5], ["N", "2i", "2/3", "1/3", 0.2415]], "relaxed_in": "r²SCAN", "starting_structure": "a calculated one from the Open Quantum Materials Database"}, "ground_state": {"method": "r²SCAN", "program": "our DFT code", "energy_above_hull_meV_per_atom": 43, "magnetic_order": "none"}, "notes_on_the_results": {"notes": ["Within 1.5 eV of the Fermi level the density of states, per eV and atom and averaged over about 0.1 eV, is highest (0.78) at the lower end of that range. Within 1.5 eV of the Fermi level it is lowest (0.20) at +0.50 eV."]}, "run_times": {"this_property": ["Our DFT code, r²SCAN single point with density of states (8 atoms, 507 k-points, 2,645-point k-mesh for the density of states): 77 s on 4 vCPUs (AMD EPYC)."]}}